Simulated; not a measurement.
{"formula": "MgZnSe2", "space_group": "Cm", "property": "point defect", "of": {"defect": "interstitial Mg"}, "method": {"name": "r²SCAN+rVV10 supercell at one k-point, searched from several starting structures in PBEsol, corrected for its size, and set against HSE06's band edges", "program": "VASP 6.6.1, with our DFT code for the band edges and the permittivity, and pydefect 0.10.1 for the correction", "known_error": "This sort of defect wasn't checked systematically, but donors' levels deeper than 0.1 eV were 0.4 eV from measured ones on average, and anion vacancies' 0.6 eV; formation energies were 0.5 eV off for Schottky and Frenkel pairs, nearly all in halides, and a like calculation of neutral oxygen vacancies was 0.8 eV off."}, "notes": ["Charges from +2 to 0 were calculated, in a supercell of 48 atoms whose images lie 10.8 Å apart. There, at one mean-value k-point, away from Γ, VASP relaxed six defect structures with PBEsol, and then, with r²SCAN+rVV10, the best at each charge that the defect held. A relaxation stops, often at its first step in the second functional, once it is predicted to gain under 4 meV more in the first or 8 meV in the second, and that gain is counted. One that runs out of steps may have up to 50 meV left. The size correction (after Kumagai and Oba) uses a static permittivity of 7.8 to 8.1 by axis.", "Only its likeliest places were calculated, so a lower one may have been missed. Only the nearest neighbours are listed, so longer bonds may be left out. HSE06 often makes so wide a gap too narrow, by a few tenths of an eV or, in the widest, by over 2 eV, so levels may lie further from one edge or both than is given, and one just inside the true gap may be missed. The edges' error also passes into the formation energies of charged states, and of those with a shallow or localised carrier.", "The remaining notes are on the crystal's structure and ground state.", "The gap in r²SCAN+rVV10 is typically 20 to 30% too narrow, by our tests."], "caution": "Some of these results are doubtful; see the notes after them.", "structure": {"cell": {"a": 13.558, "b": 4.078, "c": 7.106, "beta": 99.82}, "sites": [["Mg", "2a", 0, 0, 0], ["Mg", "2a", 0.2461, 0, 0.7402], ["Zn", "2a", 0.4944, 0, 0.492], ["Zn", "2a", 0.7483, 0, 0.2495], ["Se", "2a", 0.1913, 0, 0.0683], ["Se", "2a", 0.4371, 0, 0.8005], ["Se", "2a", 0.6781, 0, 0.5452], ["Se", "2a", 0.932, 0, 0.3161]], "relaxed_in": "r²SCAN+rVV10", "starting_structure": "a calculated one from the Alexandria database"}, "values": {"host_band_gap_eV": 3.0, "stable_charges": [2, 1], "further_charges_may_be_stable": true, "transition_levels": [{"charges": "+2/+1", "above_valence_band_eV": null, "below_conduction_band_eV": null}], "formation_energy_with_fermi_level_at_valence_band_top_eV": {"+2": -1.52, "+1": null}, "formation_energy_with_fermi_level_in_mid_gap_eV": 1.47, "growth_for_these_energies": {"favours_the_defect": "most", "chemical_potentials_from_elements_at_0_K_eV": {"Mg": -1.29}, "in_equilibrium_with": ["the phases into which the crystal would decompose, in its place", "elemental Zn", "solid MgSe from the Materials Project"]}, "opposite_growth": {"chemical_potentials_from_elements_at_0_K_eV": {"Mg": -2.88}, "in_equilibrium_with": ["the phases into which the crystal would decompose, in its place", "solid ZnSe from the Materials Project", "solid MgSe₂ from the Materials Project"], "adds_to_formation_energy_eV": 1.59}, "unpaired_electrons": {"+2": 0, "+1": 1}}, "ground_state": {"method": "r²SCAN+rVV10", "program": "our DFT code", "energy_above_hull_meV_per_atom": 26, "magnetic_order": "none"}, "notes_on_the_results": {"notes": ["Aligned by the mean electrostatic potential, HSE06's valence-band top lies 0.34 eV below r²SCAN+rVV10's, and its conduction-band bottom 0.16 eV above r²SCAN+rVV10's, whose gap is 2.49 eV with the supercell's settings. Unless it is said below, a deep level stays put while those edges move, so its depth changes by that edge's shift.", "It isn't known whether the defect can turn negative.", "At a charge of +2, it has 4 Se at 2.48 Å. At a charge of +1 the defect has the localised electron. 33% of its orbital is on one Zn, with 42% in all on three Se nearby. The Zn's 4 bonds to Se, of 2.39 to 2.59 Å, lengthen by between 0.04 and 0.43 Å.", "These energies put the crystal 26 meV per atom above its competing phases of other formulas, which is within the functional's error, so it is taken as level with them, which narrows the chemical potentials' range or fixes them. From its element at 0 K, whatever else that would form, it costs 1.29 eV less.", "The following capture's numbers are only for information, and aren't settled, since the energy of one of its two charges isn't. At a charge of +1 the defect can capture a hole from the valence-band top, which frees 2.58 eV. The atoms then move, by 7.0 amu^½ Å in mass-weighted distance, and give 1.06 eV to phonons, so the emission peaks at 1.52 eV. Of that relaxation, 0.11 eV is the correction for the cell's size, mostly for the ions' polarisation beyond it. The motion and its forces are only those within the cell. By the forces that set off that motion, the phonons' mean energy is 20 meV, and so the Huang–Rhys factor is 52. That makes the band 0.34 eV wide at half its height in the cold, and 0.56 eV at 300 K. The two states' parabolas cross 0.54 eV up, which is the classical barrier to capture without light. Any error in HSE06's gap passes into these energies.", "At a charge of +1 the electron is loosely trapped. In our tests such ones came out up to 1.1 eV deeper than in HSE06, so that charge's energy and levels aren't settled. Whether a charge more negative than +1 is stable isn't known, since that turns on an energy that this method can't give.", "These numbers aren't settled, and are only for information. With the Fermi level at the valence-band top, the formation energy came out at 1.05 eV at a charge of +1 and 4.01 eV or less at 0. A bound isn't a run's energy, but that of the next charge with a weakly bound carrier added. A localised carrier's energy is from an orbital of the distorted cell without it, and moves with its band edge from r²SCAN to HSE06. Counted from the valence-band top, the runs put the level (+2/+1) at 2.58 eV.", "With the Fermi level less than 0.76 eV above the valence-band top its energy is below zero, so it would form until it had pushed the Fermi level back.", "Another form of this crystal is 2 meV per atom lower, so this one may be unstable to a distortion that this supercell can't hold."]}, "run_times": {"this_property": ["Our DFT code, r²SCAN single point, 2 runs (8 atoms): 10 s (60 k-points) and 20 s (225 k-points) on 4 vCPUs (AMD EPYC).", "Our DFT code, r²SCAN single point with band energies, 3 runs (8 atoms): from 9 s (60 k-points, bands at 5 k-points) to 26 s (96 k-points, bands at 4 k-points) on 4 vCPUs, summing to 60 s.", "Our DFT code, HSE06 single point (8 atoms, 64 k-points): 33 s on 16 vCPUs (AMD EPYC).", "Our DFT code, r²SCAN DFPT Γ-point phonons, permittivity and Born charges with their ground state (8 atoms, 80 k-points, further k-points of its own for the field's response): 43 s on 16 vCPUs (AMD EPYC).", "pydefect, finite-size charge corrections, 9 runs: 2 to 4 s each on 4 vCPUs, summing to 23 s.", "Its runs, timed or not, include those on the perfect crystal, and any on an element, but not those behind its hull of competing phases."]}}